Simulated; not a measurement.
{"formula": "Ca2ZnSb2", "space_group": "Cmc2_1", "property": "electronic permittivity and Born charges", "method": {"name": "HSE06 perturbation theory, with the ions held, on the structure from r²SCAN+rVV10", "program": "dft", "known_error": "In our tests of HSE06 on 19 crystals without moments, the electronic permittivity was typically 2% from the measured one, and at worst 35% too low."}, "notes": ["The structure's stability wasn't tested in HSE06.", "The values leave out spin–orbit coupling.", "The remaining notes are on the crystal's structure and ground state.", "With spin–orbit coupling a gap in r²SCAN+rVV10 is usually too narrow, so it needn't be nearer the real one than the gap without."], "caution": "Some of these results are doubtful; see the notes after them.", "values": {"electronic_permittivity": null, "refractive_index": null, "principal_refractive_indices": null, "birefringence": null, "reflectance_below_the_gap": null, "electronic_polarisability_Å3_per_formula_unit": null, "electronic_permittivity_tensor": null, "born_charges_e": null}, "structure": {"cell": {"a": 4.513, "b": 16.926, "c": 7.263}, "sites": [["Ca", "4a", 0, 0.02, 0], ["Ca", "4a", 0, 0.2028, 0.3053], ["Zn", "4a", 0, 0.4088, 0.159], ["Sb", "4a", 0, 0.1689, 0.7519], ["Sb", "4a", 0, 0.4319, 0.7804]], "relaxed_in": "r²SCAN+rVV10", "starting_structure": "a calculated one from the Open Quantum Materials Database"}, "ground_state": {"method": "r²SCAN+rVV10", "program": "dft", "energy_above_hull_meV_per_atom": 0, "magnetic_order": "none"}, "notes_on_the_results": {"notes": ["The numbers that follow are only as calculated, and are too unsure to count as results. The response to a field didn't converge with the k-points of our usual mesh, and no finer one was run. The DFT code puts the error of ε∞ at 1.2.", "Electronic permittivity ε∞, with the ions held: 10.73 along a, 10.52 along b and 10.37 along c, with a mean of 10.54. Well below the gap and above the vibrations, the mean gives a refractive index of 3.246, and the birefringence is 0.056.", "Born charges in e, as means over directions: Ca1 +1.94 (principal values +1.38, +2.15 and +2.29), Ca2 +2.58 (principal values +1.91, +2.41 and +3.43), Zn +1.68 (principal values +1.40, +1.65 and +1.98), Sb1 −3.14 (principal values −3.41, −3.34 and −2.67), Sb2 −3.06 (principal values −3.32, −3.27 and −2.60).", "Where the gap without exact exchange is narrow or closed, as it is here, HSE06's electronic permittivity can be far off.", "The remaining notes are on the crystal's structure and ground state.", "In r²SCAN+rVV10, a gap as narrow as this crystal's is often half the real one, or less."]}, "run_times": {"this_property": ["HSE06 single point (10 atoms, 36 k-points): 24 s on 16 vCPUs (AMD EPYC).", "HSE06 DFPT permittivity and Born charges with their ground state (10 atoms, 36 k-points, 240-point k-mesh for the field's response in a reduced basis, 12-point k-mesh for the exact exchange in that response): 33 min on 32 vCPUs (AMD EPYC).", "Together these used 18 vCPU-hours."]}}